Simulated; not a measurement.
{"formula": "MnNiCuZn", "space_group": "F-43m", "property": "relaxed structure and formation energy", "method": {"name": "r²SCAN", "program": "dft", "known_error": "On magnetic metals in our tests, it missed measured formation enthalpies by 0.08 eV per atom and volumes by 2% on average. Its competing phases and elements may have used any of our builds. Put on one zero, their energies agreed within 0.13 meV per atom in nine of ten, but about one magnetic run in fifty ended in another state."}, "notes": ["A learned potential took the relaxation's first steps, and DFT finished it. No distortion of lower symmetry was looked for, except any that an order of spins or orbitals brings, so the crystal may be unstable against one.", "The hull is built from a list of measured and predicted phases of these elements, in the same method. Most of those were relaxed by a learned potential and then loosely by DFT, which in a few left the potential's cell as it was.", "In our tests the cohesive energies of 22 transition metals missed by 0.4 eV per atom on average, and a compound carries its elements' errors in proportion.", "The states at the Fermi level are averaged over about 0.1 eV.", "Our list of phases has no other structure of this formula, so none was compared.", "r²SCAN can give a metal moments that are too large, or that the real one lacks, and can choose the wrong order."], "values": {"formation_energy_eV_per_atom": -0.15, "energy_above_hull_meV_per_atom": 51, "cohesive_energy_eV_per_atom": 3.46, "band_gap_eV": 0.0, "states_at_fermi_level_per_eV_per_atom": 0.49, "unenhanced_sommerfeld_coefficient_mJ_per_K2_per_mol_of_atoms": 1.15, "density_g_per_cm3": 8.19, "volume_Å3_per_atom": 12.3, "magnetic_order": "ferromagnetic", "kind_of_order_is_decided_in_this_method": true, "net_moment_μB_per_formula_unit": 4.28, "dimensions_of_bonding": 3, "is_polar": false, "nearest_neighbours_Å": {"Mn–Cu": 2.52, "Mn–Ni": 2.52, "Ni–Zn": 2.52}, "neighbours": {"Mn": "4 Ni at 2.52 Å, 4 Cu at 2.52 Å and 6 Zn at 2.91 Å", "Ni": "4 Zn at 2.52 Å, 4 Mn at 2.52 Å and 6 Cu at 2.91 Å", "Cu": "4 Mn at 2.52 Å, 4 Zn at 2.52 Å and 6 Ni at 2.91 Å", "Zn": "4 Ni at 2.52 Å, 4 Cu at 2.52 Å and 6 Mn at 2.91 Å"}, "lowest_mixture_of_other_formulas": [{"formula": "MnNi", "space_group": "Pm-3m", "share_of_atoms": 0.5, "formation_energy_eV_per_atom": -0.292, "structure_is_from": "the Materials Project"}, {"formula": "Cu5Zn8", "space_group": "I-43m", "share_of_atoms": 0.342, "formation_energy_eV_per_atom": -0.126, "structure_is_from": "the Materials Project"}, {"formula": "Cu3Zn", "space_group": "Pm-3m", "share_of_atoms": 0.158, "formation_energy_eV_per_atom": -0.076, "structure_is_by_analogy": true}], "energy_above_that_mixture_meV_per_atom": 51}, "structure": {"cell": {"a": 5.816}, "sites": [["Mn", "4a", 0, 0, 0], ["Ni", "4c", 0.25, 0.25, 0.25], ["Cu", "4d", 0.75, 0.75, 0.75], ["Zn", "4b", 0.5, 0.5, 0.5]], "relaxed_in": "r²SCAN", "before_relaxation": {"source": "a calculated one from the Alexandria database", "space_group": "F-43m", "cell": {"a": 5.852}, "sites": [["Mn", "4a", 0, 0, 0], ["Ni", "4c", 0.25, 0.25, 0.25], ["Cu", "4d", 0.75, 0.75, 0.75], ["Zn", "4b", 0.5, 0.5, 0.5]]}}, "notes_on_the_results": {"notes": ["The formation energy is relative to antiferromagnetic δ-Mn (lower in r²SCAN than its usual form), ferromagnetic fcc Ni, fcc Cu and hcp Zn."]}, "run_times": {"relaxation_and_ground_state": ["The learned potential PET-OMat, first guess at the structure, which DFT may not use (4 atoms): 8 s on 4 vCPUs (AMD EPYC).", "r²SCAN single point, 5 runs (spin-polarised): from 6 s (4 atoms, 6×6×6 k-mesh) to 34 s (8 atoms, 512 k-points, light settings) on 4 vCPUs, summing to 80 s.", "r²SCAN single point, 3 runs (spin-polarised): from 13 s (16 atoms, 256 k-points, light settings) to 15 s (8 atoms, 2,048 k-points) on 16 vCPUs (AMD EPYC), summing to 41 s.", "r²SCAN relaxation (4 atoms, 9×9×9 k-mesh, spin-polarised, 4 steps): 12 s on 4 vCPUs (AMD EPYC).", "r²SCAN relaxation, 2 runs (spin-polarised, 5 steps): 10 s (8 atoms, 500 k-points) and 15 s (4 atoms, 16×16×16 k-mesh) on 16 vCPUs (AMD EPYC).", "r²SCAN single point with band energies (4 atoms, 16×16×16 k-mesh, bands at 145 k-points, spin-polarised): 30 s on 4 vCPUs (Intel Xeon).", "Together these used 26 vCPU-minutes."]}}